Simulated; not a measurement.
{"formula": "Rb2NaLuI6", "space_group": "Fm-3m", "property": "band gap", "method": {"name": "HSE06, without phonons or spin–orbit coupling, but for the values that name the coupling", "program": "dft"}, "notes": ["The change that spin–orbit coupling makes to the gap is from HSE06 made self-consistent with it."], "structure": {"cell": {"a": 11.966}, "sites": [["Rb", "8c", 0.25, 0.25, 0.25], ["Na", "4a", 0, 0, 0], ["Lu", "4b", 0.5, 0.5, 0.5], ["I", "24e", 0.2545, 0, 0]], "relaxed_in": "r²SCAN+rVV10", "starting_structure": "a calculated one from the Alexandria database"}, "values": {"band_gap_eV": 4.41, "gap_type": "direct", "valence_top_at": "Γ", "conduction_bottom_at": "Γ", "least_direct_gap_eV": 4.41, "band_gap_with_spin_orbit_eV": 4.15, "least_direct_gap_with_spin_orbit_eV": 4.15}, "ground_state": {"method": "r²SCAN+rVV10", "program": "dft", "energy_above_hull_meV_per_atom": 41, "band_gap_eV": 3.78, "band_gap_with_spin_orbit_eV": 3.53, "magnetic_order": "none"}, "notes_on_the_results": {"on_the_method": {"known_error": "In our tests on ten ionic halides to which it gave 4 to 6 eV, HSE06 was 1.1 to 2.6 eV narrower than the measured band gap."}}, "run_times": {"this_property": ["HSE06 single point with band energies (10 atoms, 16 k-points, bands at 2 k-points): 21 s on 16 vCPUs (Intel Xeon).", "HSE06 single point (10 atoms, 2×2×2 k-mesh): 14 s on 16 vCPUs (Intel Xeon).", "HSE06+SOC single point (10 atoms, 2×2×2 k-mesh): 37 s on 16 vCPUs (Intel Xeon).", "Together these used 19 vCPU-minutes."]}}